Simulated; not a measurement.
{"formula": "VCoIr6", "space_group": "P4/mmm", "property": "Bader charges", "method": {"name": "r²SCAN, with Bader's analysis of the density", "program": "our DFT code", "known_error": "In our tests on over 100 crystals, our DFT code's and VASP's mean charges of an element differed by 0.01 e in the median, and by about 0.3 e at most, in perchlorates, where our DFT code's match a calculation with all the electrons."}, "notes": ["A Bader charge is not an oxidation state: in a salt it's usually smaller, and in an alloy it also counts how the atoms share the space.", "Our own script averages the atoms' charges, and gives any maximum of the density on a bond between two like atoms of a non-metal or metalloid to those atoms.", "Electrons between the atoms, as in an electride, count as an atom's unless the density has a maximum there.", "The values leave out spin–orbit coupling.", "The remaining notes are on the crystal's structure and ground state.", "r²SCAN puts the magnetic metals Cr, Fe and Co too low in energy beside many of their compounds, so one that has been made can seem unstable, most of all where that element is among its competing phases.", "r²SCAN can give a metal moments that are too large, or that the real one lacks, and can choose the wrong order."], "structure": {"cell": {"a": 5.372, "c": 3.798}, "sites": [["V", "1a", 0, 0, 0], ["Co", "1c", 0.5, 0.5, 0], ["Ir", "2f", 0, 0.5, 0], ["Ir", "4k", 0.25, 0.25, 0.5]], "relaxed_in": "r²SCAN", "starting_structure": "a calculated one from the Alexandria database"}, "values": {"mean_charges_e": {"V": 1.41, "Co": 0.64, "Ir": -0.34}, "mean_basin_volumes_Å3": {"V": 8.4, "Co": 9.3, "Ir": 15.3}}, "ground_state": {"method": "r²SCAN", "program": "our DFT code", "energy_above_hull_meV_per_atom": 30, "magnetic_order": "antiferromagnetic"}, "run_times": {"this_property": ["Our DFT code, r²SCAN single point with Bader charges (16 atoms, 8×8×8 k-mesh, spin-polarised): 44 s on 16 vCPUs (AMD EPYC)."]}}